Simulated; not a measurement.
{"formula": "AlSiP", "space_group": "P3m1", "property": "electric field gradients and quadrupole couplings", "method": {"name": "r²SCAN", "program": "dft", "known_error": "In our tests on 74 crystals, 83 quadrupole couplings of various elements lay typically 10% from the measured ones, and within 25% four times in five, though small ones can be far off."}, "notes": ["The gradients are for atoms at rest. Vzz is the tensor's principal value of largest size. A coupling is the size of eQVzz/h, for the isotope's tabulated quadrupole moment Q (Stone, IAEA, INDC(NDS)-0833, 2021). A site's number counts its element's sites in the structure's order.", "The remaining notes are on the crystal's structure and ground state.", "The gap in r²SCAN is typically 20 to 30% too narrow, by our tests."], "values": {"sites": {"Al1": {"Vzz_1e21_V_per_m2": -1.1, "asymmetry": 0.0, "Vzz_axis": "along c (towards a neighbouring Si)", "isotope": "27Al", "quadrupole_coupling_size_MHz": 3.88, "highest_NQR_line_MHz": 1.17}, "Al2": {"Vzz_1e21_V_per_m2": -0.5, "asymmetry": 0.0, "Vzz_axis": "along c (towards a neighbouring P)", "isotope": "27Al", "quadrupole_coupling_size_MHz": 1.79, "highest_NQR_line_MHz": 0.537}, "Si1": {"Vzz_1e21_V_per_m2": -2.5, "asymmetry": 0.0}, "Si2": {"Vzz_1e21_V_per_m2": 3.44, "asymmetry": 0.0}, "P1": {"Vzz_1e21_V_per_m2": 0.67, "asymmetry": 0.0}, "P2": {"Vzz_1e21_V_per_m2": 3.32, "asymmetry": 0.0}}}, "structure": {"cell": {"a": 3.865, "c": 9.527}, "sites": [["Al", "1a", 0, 0, 0], ["Al", "1b", "1/3", "2/3", 0.3331], ["Si", "1a", 0, 0, 0.7401], ["Si", "1c", "2/3", "1/3", 0.6586], ["P", "1b", "1/3", "2/3", 0.0863], ["P", "1c", "2/3", "1/3", 0.4181]], "relaxed_in": "r²SCAN", "starting_structure": "a calculated one from the Alexandria database"}, "ground_state": {"method": "r²SCAN", "program": "dft", "energy_above_hull_meV_per_atom": 58, "magnetic_order": "none"}, "notes_on_the_results": {"notes": ["By Löwdin's projections, Al1's p orbital along the axis of Vzz holds 0.67 electrons, and the two across it 0.56 each on average; Al2's p orbital along the axis of Vzz holds 0.59 electrons, and the two across it 0.57 each on average. These counts move charge from anions to cations, so they compare only between sites with like neighbours, and to about 0.03 electron. In our tests an imbalance of under 0.2 electron followed the gradient poorly."]}, "run_times": {"this_property": ["r²SCAN single point with electric field gradients (6 atoms, 400 k-points): 3 s on 4 vCPUs (AMD EPYC).", "r²SCAN single point (6 atoms, 400 k-points): 6 s on 4 vCPUs (AMD EPYC).", "Together these used 36 vCPU-seconds."]}}